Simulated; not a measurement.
{"formula": "GeI2", "space_group": "P-3m1", "property": "relaxed structure and ground state", "method": {"name": "PBEsol", "program": "VASP 6.6.1", "in_general": "The crystal is relaxed with density functional theory in VASP, a plane-wave PAW code, using PBEsol, a GGA functional, with spin. DFT starts from a learned potential's guess (PET-MAD or PET-OMat) where that lies near the starting structure, and from the starting structure too where the guess goes far. A few collinear magnetic orders are tried wherever a moment survives, and the relaxation keeps the starting symmetry unless such an order lowers it. All this is at 0 K, for perfectly ordered crystals, without zero-point energy, spin–orbit coupling, a Hubbard U or long-range dispersion forces. VASP gives the energies, forces and stresses, and our own optimiser moves the atoms and the cell, with the stress corrected for the finite cutoff.", "caveats": ["Spin–orbit coupling, which is left out, may narrow this gap. In our tests on 207 iodides, pooled over methods from PBE and r²SCAN to hybrids and G₀W₀, it took 0.2 eV off the gap in the median, and up to 0.5."]}, "structure": {"cell": {"a": 4.199, "c": 6.908}, "sites": [["Ge", "1a", 0, 0, 0], ["I", "2d", "1/3", "2/3", 0.2508]], "relaxed_in": "PBEsol", "starting_structure": "a calculated one from the Materials Cloud three-dimensional crystals database, as copied in the data set Massive Atomic Diversity", "before_relaxation": {"space_group": "P-3m1", "cell": {"a": 4.191, "c": 6.873}, "sites": [["Ge", "1a", 0, 0, 0], ["I", "2d", "1/3", "2/3", 0.252]]}}, "values": {"volume_Å3_per_atom": 35.16, "density_g_per_cm3": 5.14, "formation_energy_eV_per_atom": -0.328, "band_gap_eV": 1.82, "least_direct_gap_eV": 1.9, "magnetic_order": "none"}, "notes_on_the_results": {"notes": ["Relaxed GeI₂: space group P-3m1, 3 atoms in the primitive cell, 35.16 Å³ per atom, 5.14 g/cm³", "Neighbours: Ge has 6 I at 2.98 Å [GeI₆ octahedron]. I has 3 Ge at 2.98 Å.", "The strongest bonds, judged by their lengths, form layers, and the shortest contact between those is I–I at 4.21 Å.", "Formation energy: −0.328 eV per atom, from Ge (space group Fd-3m) and solid I₂ (space group Cmce).", "Magnetism: no moments survive from a start with parallel spins.", "Band gap (PBEsol): 1.82 eV, indirect, from a point near k = (0.14, 0, 0.31) to A. At their nearest, the two edges' k-points lie 0.30 Å⁻¹ apart. The least direct gap is 1.90 eV, at A. Spin–orbit coupling, which is left out, may narrow this gap. In our tests on 207 iodides, pooled over methods from PBE and r²SCAN to hybrids and G₀W₀, it took 0.2 eV off the gap in the median, and up to 0.5. Here k is in the reciprocal axes of the conventional cell."]}, "run_times": {"this_calculation": ["VASP, PBEsol single point (3 atoms, 75 k-points, spin-polarised, light settings): 14 s on 16 vCPUs (AMD EPYC).", "The learned potential PET-OMat, finite-difference Hessian to precondition DFT's relaxation, 2 runs (3 atoms): 8 to 10 s each on 4 vCPUs (AMD EPYC).", "VASP, PBEsol relaxation, 2 runs (3 atoms): 29 s (240 k-points, 3 steps) and 37 s (75 k-points, 6 steps) on 16 vCPUs (Intel Xeon).", "VASP, PBEsol single point with band energies, 2 runs (3 atoms, 144 k-points): 18 s (bands at 26 k-points) and 27 s (bands at 123 k-points) on 16 vCPUs.", "Together these used 35 vCPU-minutes."]}}